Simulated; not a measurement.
{"formula": "Rh3PdAl4", "space_group": "P4/mmm", "property": "relaxed structure and formation energy", "method": {"name": "r²SCAN", "program": "dft", "known_error": "On alloys and other crystals with few anions or none in our tests, it missed measured formation enthalpies by 0.05 eV per atom and volumes by 1.5% on average. Its competing phases and elements may have used any of our builds. Put on one zero, their energies agreed within 0.13 meV per atom in nine of ten, but about one magnetic run in fifty ended in another state."}, "notes": ["A learned potential took the relaxation's first steps, and DFT finished it. No distortion of lower symmetry was looked for, except any that an order of spins or orbitals brings, so the crystal may be unstable against one.", "The hull is built from a list of measured and predicted phases of these elements, in the same method. Most of those were relaxed by a learned potential and then loosely by DFT, which in a few left the potential's cell as it was.", "In our tests the cohesive energies of 22 transition metals missed by 0.4 eV per atom on average, and a compound carries its elements' errors in proportion.", "The states at the Fermi level are averaged over about 0.1 eV.", "A label such as Rh1 counts that element's sites, in the structure's order.", "The formation energy is relative to fcc Rh, fcc Pd (ferromagnetic in r²SCAN, unlike the real metal; the moments lower that metal by about 10 meV per Pd atom) and fcc Al.", "Our list of phases has no other structure of this formula, so none was compared."], "values": {"formation_energy_eV_per_atom": -1.083, "energy_above_hull_meV_per_atom": 24, "cohesive_energy_eV_per_atom": 5.43, "band_gap_eV": 0.0, "states_at_fermi_level_per_eV_per_atom": 0.31, "unenhanced_sommerfeld_coefficient_mJ_per_K2_per_mol_of_atoms": 0.73, "density_g_per_cm3": 8.05, "volume_Å3_per_atom": 13.48, "magnetic_order": "none", "dimensions_of_bonding": 3, "is_polar": false, "nearest_neighbours_Å": {"Rh–Al": 2.58, "Pd–Al": 2.65}, "neighbours": {"Rh1": "8 Al at 2.58 Å and 6 Rh (4 at 2.95 and 2 at 3.04 Å)", "Rh2": "8 Al (4 at 2.58 and 4 at 2.59 Å) and 5 Rh (4 at 2.95 and 1 at 3.04 Å)", "Pd": "8 Al at 2.65 Å and 4 Pd at 2.95 Å", "Al1": "8 Rh at 2.58 Å and 4 Al at 2.95 Å", "Al2": "4 Rh at 2.59 Å, 4 Pd at 2.65 Å and 4 Al at 2.95 Å"}, "shortest_distances_of_other_pairs_Å": {"Rh–Pd": 3.17}, "lowest_mixture_of_other_formulas": [{"formula": "RhAl", "space_group": "Pm-3m", "share_of_atoms": 0.75, "formation_energy_eV_per_atom": -1.167, "structure_is_from": "the Materials Project"}, {"formula": "PdAl", "space_group": "P2_13", "share_of_atoms": 0.25, "formation_energy_eV_per_atom": -0.926, "structure_is_from": "the Materials Project"}], "energy_above_that_mixture_meV_per_atom": 24}, "structure": {"cell": {"a": 2.947, "c": 12.417}, "sites": [["Rh", "1a", 0, 0, 0], ["Rh", "2g", 0, 0, 0.2445], ["Pd", "1b", 0, 0, 0.5], ["Al", "2h", 0.5, 0.5, 0.1224], ["Al", "2h", 0.5, 0.5, 0.3679]], "relaxed_in": "r²SCAN", "before_relaxation": {"source": "a calculated one from the Alexandria database", "space_group": "P4/mmm", "cell": {"a": 2.973, "c": 12.504}, "sites": [["Rh", "1a", 0, 0, 0], ["Rh", "2g", 0, 0, 0.245], ["Pd", "1b", 0, 0, 0.5], ["Al", "2h", 0.5, 0.5, 0.123], ["Al", "2h", 0.5, 0.5, 0.3685]]}}, "notes_on_the_results": {"notes": ["No lower state came from starting with parallel or opposed spins."]}, "run_times": {"relaxation_and_ground_state": ["The learned potential PET-MAD, first guess at the structure, which DFT may not use (8 atoms): 13 s on 4 vCPUs (Intel Xeon).", "r²SCAN single point, 11 runs: from 7 s (8 atoms, 288 k-points, light settings) to 21 s (16 atoms, 144 k-points, spin-polarised, light settings) on 4 vCPUs (AMD EPYC), summing to 2.5 min.", "r²SCAN single point (16 atoms, 144 k-points, spin-polarised, light settings): 10 s on 16 vCPUs (AMD EPYC).", "r²SCAN relaxation (8 atoms, 324 k-points, 12 steps): 16 s on 4 vCPUs (AMD EPYC).", "r²SCAN relaxation (8 atoms, 864 k-points, 5 steps): 10 s on 16 vCPUs (AMD EPYC).", "r²SCAN single point with band energies (8 atoms, 392 k-points, bands at 207 k-points): 21 s on 4 vCPUs (AMD EPYC).", "Together these used 19 vCPU-minutes."]}}